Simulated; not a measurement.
{"formula": "Mg8In5Ga", "space_group": "I-4", "property": "electric field gradients and quadrupole couplings", "method": {"name": "r²SCAN", "program": "dft", "known_error": "In our tests on 74 crystals, 83 quadrupole couplings of various elements lay typically 10% from the measured ones, and within 25% four times in five, though small ones can be far off."}, "notes": ["The gradients are for atoms at rest. Vzz is the tensor's principal value of largest size. A coupling is the size of eQVzz/h, for the isotope's tabulated quadrupole moment Q (Stone, IAEA, INDC(NDS)-0833, 2021). A site's number counts its element's sites in the structure's order.", "Spin–orbit coupling is left out, which can move the gradients at and beside In. In our tests it moved some heavy elements' by next to nothing, and Bi's in Bi₂Se₃ by over half."], "caution": "Some of these results are doubtful; see the notes after them.", "values": {"sites": {"Mg1": {"Vzz_1e21_V_per_m2": -0.58, "asymmetry": 0.54, "isotope": "25Mg", "quadrupole_coupling_size_MHz": 2.77, "highest_NQR_line_MHz": 0.792}, "Mg2": {"Vzz_1e21_V_per_m2": 0.97, "asymmetry": 0.05, "isotope": "25Mg", "quadrupole_coupling_size_MHz": 4.66, "highest_NQR_line_MHz": 1.4}, "In1": {"Vzz_1e21_V_per_m2": 3.75, "asymmetry": 0.0, "isotope": "115In", "quadrupole_coupling_size_MHz": 70.0, "highest_NQR_line_MHz": 11.7}, "In2": {"Vzz_1e21_V_per_m2": -5.57, "asymmetry": 0.57, "isotope": "115In", "quadrupole_coupling_size_MHz": 104, "highest_NQR_line_MHz": 16.9}, "Ga": {"Vzz_1e21_V_per_m2": 9.2, "asymmetry": 0.0, "Vzz_axis": "along c", "isotope": "69Ga", "quadrupole_coupling_size_MHz": 38.0, "highest_NQR_line_MHz": 19.0}}}, "structure": {"cell": {"a": 8.581, "c": 8.877}, "sites": [["Mg", "8g", 0.0626, 0.3275, 0.9182], ["Mg", "8g", 0.0902, 0.1951, 0.2516], ["In", "2a", 0, 0, 0], ["In", "8g", 0.1021, 0.2138, 0.5855], ["Ga", "2c", 0, 0.5, 0.25]], "relaxed_in": "r²SCAN", "starting_structure": "a calculated one from the Alexandria database"}, "ground_state": {"method": "r²SCAN", "program": "dft", "energy_above_hull_meV_per_atom": 103, "magnetic_order": "none"}, "notes_on_the_results": {"notes": ["By Löwdin's projections, Ga's p orbital along the axis of Vzz holds 0.83 electrons, and the two across it 1.09 each on average. These counts move charge from anions to cations, so they compare only between sites with like neighbours, and to about 0.03 electron. In our tests such counts followed large changes of a gradient, but not always those of about 10%.", "At Mg1, Mg2, In1 and In2, a coarser mesh of k-points may change the gradient by up to a quarter, or by 0.04 × 10²¹ V/m² where it is small."]}, "run_times": {"this_property": ["r²SCAN single point with electric field gradients, 2 runs (14 atoms): 10 s (256 k-points) and 17 s (576 k-points) on 16 vCPUs (Intel Xeon).", "r²SCAN single point (14 atoms, 256 k-points): 15 s on 16 vCPUs (Intel Xeon).", "Together these used 11 vCPU-minutes."]}}